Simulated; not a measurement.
{"formula": "V3AlB4", "space_group": "Pmmm", "property": "magnetic moments under pressure", "method": {"name": "r²SCAN, from cells of slightly less and more volume with the shape and atoms relaxed, at 0 K", "program": "dft", "known_error": "In our tests of r²SCAN on three strongly magnetic metals, the net moment's fall with pressure was within 12% of the measured one in two of them, but three times too small in YFe₂, and in 29 crystals whose d ln m/d ln V was 1 or more, another meta-GGA found no magnetic order in half, and typically differed by a factor of two in the rest."}, "caution": "The crystal's structure or ground state is in some doubt; see the notes after the results.", "values": {"log_moment_slope_with_log_volume": 3.33, "hydrostatic_bulk_modulus_GPa": 232}, "structure": {"cell": {"a": 2.966, "b": 3.049, "c": 8.16}, "sites": [["V", "1a", 0, 0, 0], ["V", "2s", 0.5, 0, 0.2984], ["Al", "1g", 0, 0.5, 0.5], ["B", "2r", 0, 0.5, 0.2189], ["B", "2t", 0.5, 0.5, 0.1069]], "relaxed_in": "r²SCAN", "starting_structure": "a calculated one from the Open Quantum Materials Database"}, "ground_state": {"method": "r²SCAN", "program": "dft", "energy_above_hull_meV_per_atom": 53, "magnetic_order": "ferromagnetic"}, "notes_on_the_results": {"notes": ["With 2% less and more volume (steps of 0.02 in ln V), and the shape and atoms relaxed, in the same magnetic order, the pressure changes by +4.83 and −4.44 GPa, which is a bulk modulus of 232 GPa. Each 1% of volume changes a by 0.28%, b by 0.36% and c by 0.36%.", "The integral of the spin density's size, which is 0.18 μB per atom, changes by −6.70% when squeezed and by +6.62% when stretched, so d ln m/d ln V is 3.33. The net moment changes by −0.059 and +0.055 μB per formula unit.", "The remaining notes are on the crystal's structure and ground state.", "DFT often gives a metal weak moments that the real one lacks, so this one's may not be real."]}, "run_times": {"this_property": ["r²SCAN relaxation in a fixed cell, 6 runs (8 atoms, 1,152 k-points, spin-polarised): from 8 s (1 step) to 17 s (4 steps) on 16 vCPUs (AMD EPYC), summing to 78 s."]}}